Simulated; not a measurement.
{"formula": "GeAsSe", "space_group": "Pnna", "property": "point defect", "of": {"defect": "Cl on Se's site"}, "method": {"name": "DD-RSH-CAM supercell at one k-point, with the atoms relaxed from where r²SCAN+rVV10 left them after a search in PBEsol, and corrected for its size, with r²SCAN+rVV10's changes of energy in a larger supercell of 96 atoms", "program": "VASP 6.6.1, with our DFT code for the band gap and the permittivities, and pydefect 0.10.1 for the correction", "known_error": "Seventeen donors' levels were 0.19 eV from measured ones on average, but the six deeper than 0.1 eV were 0.4 off and the worst 1.7; those tests had no larger supercell and no relaxation in the hybrid."}, "notes": ["Charges from +1 to −1 were calculated, in a supercell of 48 atoms whose images lie 10.2 Å apart. There, at one mean-value k-point, away from Γ, VASP relaxed ten defect structures with PBEsol, and then, with r²SCAN+rVV10, the best at each charge that the defect held. A relaxation stops, often at its first step in the second functional, once it is predicted to gain under 4 meV more in the first or 8 meV in the second, and that gain is counted. One that runs out of steps may have up to 50 meV left. The size correction (after Kumagai and Oba) uses a static permittivity of 7.4 to 12.9 by axis.", "Only the nearest neighbours are listed, so longer bonds may be left out.", "The remaining notes are on the crystal's structure and ground state.", "The gap in r²SCAN+rVV10 is typically 20 to 30% too narrow, by our tests."], "caution": "Some of these results are doubtful; see the notes after them.", "structure": {"cell": {"a": 5.085, "b": 10.188, "c": 11.907}, "sites": [["Ge", "4c", 0.25, 0, 0.2343], ["Ge", "4d", 0.7052, 0.25, 0.25], ["As", "8e", 0.0785, 0.5855, 0.8688], ["Se", "8e", 0.0716, 0.6566, 0.39]], "relaxed_in": "r²SCAN+rVV10", "starting_structure": "a measured one from the Crystallography Open Database"}, "values": {"host_band_gap_eV": 2.56, "stable_charges": [1, 0, -1], "transition_levels": [{"charges": "+1/0", "above_valence_band_eV": 1.67, "below_conduction_band_eV": 0.89}, {"charges": "0/-1", "above_valence_band_eV": 1.72, "below_conduction_band_eV": 0.84}], "capture_of_a_carrier": {"charge_before": 0, "captures": "hole", "zero_phonon_line_eV": 1.67, "relaxation_energy_eV": 0.65, "mean_phonon_energy_meV": 15, "huang_rhys_factor": 42.6, "classical_barrier_to_nonradiative_capture_eV": 0.41, "emission_peak_if_radiative_eV": 1.03, "emission_width_at_300_K_eV": 0.44}}, "ground_state": {"method": "r²SCAN+rVV10", "program": "our DFT code", "energy_above_hull_meV_per_atom": 0, "magnetic_order": "none"}, "notes_on_the_results": {"notes": ["VASP then relaxed the perfect cell and three of the defect's structures in DD-RSH-CAM, on the same lattice but without dispersion forces. The perfect cell's atoms moved by up to 0.05 Å, which gained 0.23 eV, and the defect's structures were given the same moves beforehand. The valence-band top is the perfect cell's highest level, moved by r²SCAN's step from its k-point to the true top. The gap of 2.56 eV is DD-RSH-CAM's by our DFT code on r²SCAN's structure, plus the 0.11 eV by which relaxing widened it at the cell's k-point. DD-RSH-CAM's share of exact exchange falls from 100% at short range to 12% at long range, which is the inverse of the crystal's electronic permittivity, and is half way between at 0.4 Å.", "With r²SCAN+rVV10, VASP also relaxed the states that are stable or nearly so in a larger supercell, of 96 atoms whose images lie 14.4 Å apart, and corrected them likewise. That changed their energies by −0.06 eV at +1, −0.09 eV at 0 and +0.01 eV at −1. DD-RSH-CAM wasn't run in that cell, and its energies at those charges are given the same changes.", "As the Fermi level rises through the gap, the defect's charge goes from +1 to 0, then −1. (+1/0) lies 1.67 eV above the valence-band top and 0.89 eV below the conduction-band bottom. (0/−1) lies 1.72 eV above the valence-band top and 0.84 eV below the conduction-band bottom.", "Counting from the valence-band top, the study from r²SCAN+rVV10's energies, in HSE06's gap of 2.3 eV, has (+1/0) at 1.43 eV; (0/−1) at 1.51 eV. That puts (+1/0) 0.84 eV and (0/−1) 0.76 eV below HSE06's conduction-band bottom.", "At a charge of +1, it has 2 Ge at 2.31 to 2.42 Å, where Se had 2 Ge at 2.35 Å, and lies 0.3 Å off the site. At a charge of 0, with one unpaired electron and 42% of the atoms' spin on one Ge, it has 1 Ge at 2.24 Å, where Se had 2 Ge at 2.35 Å, and lies 0.5 Å off the site. At a charge of −1, it has 1 Ge at 2.17 Å, where Se had 2 Ge at 2.35 Å, and one Ge atom has moved 1.6 Å away from the defect's site.", "The defect's own relaxation in DD-RSH-CAM gained 0.03 eV at +1, 0.04 eV at 0 and 0.04 eV at −1.", "At a charge of 0 the defect can capture a hole from the valence-band top, which frees 1.67 eV. The atoms then move, by 6.3 amu^½ Å in mass-weighted distance, and give 0.65 eV to phonons, so the emission peaks at 1.03 eV. Of that relaxation, 0.02 eV is the correction for the cell's size, mostly for the ions' polarisation beyond it. The motion and its forces are only those within the cell. By the forces that set off that motion, the phonons' mean energy is 15 meV, and so the Huang–Rhys factor is 43. That makes the band 0.23 eV wide at half its height in the cold, and 0.44 eV at 300 K. The two states' parabolas cross 0.41 eV up, which is the classical barrier to capture without light. Any error in DD-RSH-CAM's gap passes into these energies. Stiff modes rule the phonons' mean energy, so the Huang–Rhys factor is a lower bound. This hybrid's light wasn't checked against measurement.", "The charge 0 is stable by only 0.03 eV, which is within this method's error, so it may not be stable at all."]}, "run_times": {"this_property": ["Our DFT code, r²SCAN DFPT permittivity and Born charges with their ground state (24 atoms, 36 k-points, further k-points of its own for the field's response): 82 s on 16 vCPUs (AMD EPYC).", "Our DFT code, RPA@r²SCAN dielectric matrix at one q-point with its ground state (24 atoms, 2 k-points, 2,573 empty bands, 100 eV screening cutoff): 2.3 min on 16 vCPUs (AMD EPYC).", "Our DFT code, DD-RSH-CAM single point (24 atoms, 20 k-points): 3.2 min on 32 vCPUs (AMD EPYC).", "Our DFT code, DD-RSH-CAM's screened stand-in single point with band energies (24 atoms, 20 k-points, bands at 10 k-points): 7.4 min on 32 vCPUs (AMD EPYC).", "Our DFT code, r²SCAN single point (24 atoms, 16 k-points): 13 s on 4 vCPUs (AMD EPYC).", "Our DFT code, r²SCAN single point (24 atoms, 72 k-points): 9 s on 16 vCPUs (AMD EPYC).", "Our DFT code, r²SCAN single point with band energies, 3 runs (24 atoms, 16 k-points): from 11 s (bands at 36 k-points) to 13 s (bands at 52 k-points) on 16 vCPUs (AMD EPYC), summing to 36 s.", "Our DFT code, r²SCAN single point with band energies (24 atoms, 32 k-points, bands at 4 k-points): 28 s on 4 vCPUs (AMD EPYC).", "Our DFT code, HSE06 single point with band energies (24 atoms, 20 k-points, bands at 10 k-points): 6.6 min on 32 vCPUs (AMD EPYC).", "Our DFT code, r²SCAN DFPT Γ-point phonons, permittivity and Born charges with their ground state (24 atoms, 36 k-points, further k-points of its own for the field's response): 2.3 min on 16 vCPUs (AMD EPYC).", "pydefect, finite-size charge corrections, 15 runs: 2 to 3 s each on 4 vCPUs, summing to 34 s.", "Its runs, timed or not, include those on the perfect crystal, and the semilocal search for the defect's structures."]}}